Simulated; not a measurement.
{"series": "Core levels of the products of the adsorption of GeCl4 on bare oxides", "what_changes": "the oxide", "about": "These values are gathered from the members' own records, and the series may have further members that aren't given here. A pair of members is compared in the methods that have both. The methods disagree on it if two put it in opposite orders, each by more than any stated margin, and it's otherwise too close to tell if one is within that margin. Signs are counted likewise. A percentage is null where the mean size is within the margin. Agreement between methods doesn't show that they're right.", "quantities": [{"quantity": "Ge 3d5/2 binding energy from the clean face's vacuum level, in eV", "methods_and_checks": ["Plane-wave PAW DFT in VASP 6.6.1, as the difference of total energies with and without a core hole, corrected on a surface for the hole's periodic images. Each functional takes the same structure, which r²SCAN+rVV10 in our DFT code relaxed, mostly from a learned potential's proposal. Each element's binding energies are tied to one measured line, so the functionals' agreement on their size shows little, and it's their changes between members that test them. The runs have a frozen core, and on our test molecules r²SCAN's 2p shifts of Al, Si, P and S were on average 6 to 7% larger than all-electron PySCF's, by up to 0.6 eV, and some metals' were off by as large a share or more. A small shift whose initial- and final-state parts nearly cancel can be off by a larger one. A member with unlike atoms of an element gives the sort that its note names. Unless the quantity names an element, that atom can be of another element from one member to the next, as the one that binds comes first. Outside metals each face has its own zero, its vacuum level, so a change of binding energy between faces includes that of their potentials, and spectra wouldn't show it as it stands. Members can differ in their site and coverage, and their own records have the known errors."], "members": [{"member": "bare α-Al₂O₃(0001)", "note": "3d5/2 of Ge in Cl3Ge, bonded to 3 Cl, and to O of the surface; its own record has a doubt; its sort is unchecked against measurements. Its energy was slow to settle, probably as electrons drifted into a level that the hole pulls down, so every functional's value may include some or all of that transfer.", "r²SCAN": 38.11, "HSE06": 38.27, "PBEsol": 37.94}, {"member": "bare monoclinic ZrO₂(-111)", "note": "3d5/2 of Ge in Cl3Ge, bonded to 3 Cl, and to O of the surface; its sort is unchecked against measurements", "r²SCAN": 38.05, "HSE06": 38.24, "PBEsol": 37.86}, {"member": "bare monoclinic HfO₂(-111)", "note": "3d5/2 of Ge in Cl3Ge, bonded to 3 Cl, and to O of the surface; its own record has a doubt; its sort is unchecked against measurements. Its energy was slow to settle, probably as electrons drifted into a level that the hole pulls down, so every functional's value may include some or all of that transfer.", "HSE06": 38.43, "PBEsol": 38.06}]}, {"quantity": "shift from free GeCl4's Ge bonded to 4 Cl, in eV", "methods_and_checks": ["Plane-wave PAW DFT in VASP 6.6.1, as the difference of total energies with and without a core hole, corrected on a surface for the hole's periodic images. Each functional takes the same structure, which r²SCAN+rVV10 in our DFT code relaxed, mostly from a learned potential's proposal. Each element's binding energies are tied to one measured line, so the functionals' agreement on their size shows little, and it's their changes between members that test them. The runs have a frozen core, and on our test molecules r²SCAN's 2p shifts of Al, Si, P and S were on average 6 to 7% larger than all-electron PySCF's, by up to 0.6 eV, and some metals' were off by as large a share or more. A small shift whose initial- and final-state parts nearly cancel can be off by a larger one. A member with unlike atoms of an element gives the sort that its note names. Unless the quantity names an element, that atom can be of another element from one member to the next, as the one that binds comes first. Outside metals each face has its own zero, its vacuum level, so a change of binding energy between faces includes that of their potentials, and spectra wouldn't show it as it stands. Members can differ in their site and coverage, and their own records have the known errors."], "members": [{"member": "bare α-Al₂O₃(0001)", "note": "3d5/2 of Ge in Cl3Ge, bonded to 3 Cl, and to O of the surface; counted from free GeCl4's Ge bonded to 4 Cl; its own record has a doubt; its sort is unchecked against measurements. Its energy was slow to settle, probably as electrons drifted into a level that the hole pulls down, so every functional's value may include some or all of that transfer.", "r²SCAN": -1.31, "HSE06": -1.26, "PBEsol": -1.32}, {"member": "bare monoclinic ZrO₂(-111)", "note": "3d5/2 of Ge in Cl3Ge, bonded to 3 Cl, and to O of the surface; counted from free GeCl4's Ge bonded to 4 Cl; its sort is unchecked against measurements", "r²SCAN": -1.36, "HSE06": -1.28, "PBEsol": -1.39}, {"member": "bare monoclinic HfO₂(-111)", "note": "3d5/2 of Ge in Cl3Ge, bonded to 3 Cl, and to O of the surface; counted from free GeCl4's Ge bonded to 4 Cl; its own record has a doubt; its sort is unchecked against measurements. Its energy was slow to settle, probably as electrons drifted into a level that the hole pulls down, so every functional's value may include some or all of that transfer.", "HSE06": -1.09, "PBEsol": -1.2}]}, {"quantity": "Cl 2p3/2 binding energy from the clean face's vacuum level, in eV", "methods_and_checks": ["Plane-wave PAW DFT in VASP 6.6.1, as the difference of total energies with and without a core hole, corrected on a surface for the hole's periodic images. Each functional takes the same structure, which r²SCAN+rVV10 in our DFT code relaxed, mostly from a learned potential's proposal. Each element's binding energies are tied to one measured line, so the functionals' agreement on their size shows little, and it's their changes between members that test them. The runs have a frozen core, and on our test molecules r²SCAN's 2p shifts of Al, Si, P and S were on average 6 to 7% larger than all-electron PySCF's, by up to 0.6 eV, and some metals' were off by as large a share or more. A small shift whose initial- and final-state parts nearly cancel can be off by a larger one. A member with unlike atoms of an element gives the sort that its note names. Unless the quantity names an element, that atom can be of another element from one member to the next, as the one that binds comes first. Outside metals each face has its own zero, its vacuum level, so a change of binding energy between faces includes that of their potentials, and spectra wouldn't show it as it stands. Members can differ in their site and coverage, and their own records have the known errors."], "members": [{"member": "bare α-Al₂O₃(0001)", "note": "2p3/2 of Cl in Cl3Ge, bonded to Ge, and to Al of the surface; its sort is unchecked against measurements", "r²SCAN": 205.74, "HSE06": 205.75, "PBEsol": 205.69}, {"member": "bare monoclinic ZrO₂(-111)", "note": "2p3/2 of Cl, bonded to 2 Zr of the surface; its sort is unchecked against measurements", "r²SCAN": 203.29, "HSE06": 203.32, "PBEsol": 203.36}, {"member": "bare monoclinic HfO₂(-111)", "note": "2p3/2 of Cl, bonded to 2 Hf of the surface; its sort is unchecked against measurements", "r²SCAN": 203.51, "HSE06": 203.51, "PBEsol": 203.57}], "agreement": {"margin": 0.1, "all methods": {"on_each_member's_sign": {"agree": 3, "disagree": 0}, "on_each_pair's_order": {"agree": 3, "disagree": 0}}, "HSE06 against r²SCAN": {"on_each_member's_sign": {"agree": 3, "disagree": 0}, "on_each_pair's_order": {"agree": 3, "disagree": 0}, "mean_difference": 0.0133, "mean_absolute_difference_as_percent_of_the_mean_size": 0.0, "mean_absolute_difference_in_changes_between_members_as_percent_of_their_mean_size": 1.2}, "PBEsol against r²SCAN": {"on_each_member's_sign": {"agree": 3, "disagree": 0}, "on_each_pair's_order": {"agree": 3, "disagree": 0}, "mean_difference": 0.0267, "mean_absolute_difference_as_percent_of_the_mean_size": 0.0, "mean_absolute_difference_in_changes_between_members_as_percent_of_their_mean_size": 4.9}}}, {"quantity": "shift from free GeCl4's Cl bonded to Ge, in eV", "methods_and_checks": ["Plane-wave PAW DFT in VASP 6.6.1, as the difference of total energies with and without a core hole, corrected on a surface for the hole's periodic images. Each functional takes the same structure, which r²SCAN+rVV10 in our DFT code relaxed, mostly from a learned potential's proposal. Each element's binding energies are tied to one measured line, so the functionals' agreement on their size shows little, and it's their changes between members that test them. The runs have a frozen core, and on our test molecules r²SCAN's 2p shifts of Al, Si, P and S were on average 6 to 7% larger than all-electron PySCF's, by up to 0.6 eV, and some metals' were off by as large a share or more. A small shift whose initial- and final-state parts nearly cancel can be off by a larger one. A member with unlike atoms of an element gives the sort that its note names. Unless the quantity names an element, that atom can be of another element from one member to the next, as the one that binds comes first. Outside metals each face has its own zero, its vacuum level, so a change of binding energy between faces includes that of their potentials, and spectra wouldn't show it as it stands. Members can differ in their site and coverage, and their own records have the known errors."], "members": [{"member": "bare α-Al₂O₃(0001)", "note": "2p3/2 of Cl in Cl3Ge, bonded to Ge, and to Al of the surface; counted from free GeCl4's Cl bonded to Ge; its sort is unchecked against measurements", "r²SCAN": -0.78, "HSE06": -0.78, "PBEsol": -0.81}, {"member": "bare monoclinic ZrO₂(-111)", "note": "2p3/2 of Cl, bonded to 2 Zr of the surface; counted from free GeCl4's Cl bonded to Ge; its sort is unchecked against measurements", "r²SCAN": -3.23, "HSE06": -3.22, "PBEsol": -3.15}, {"member": "bare monoclinic HfO₂(-111)", "note": "2p3/2 of Cl, bonded to 2 Hf of the surface; counted from free GeCl4's Cl bonded to Ge; its sort is unchecked against measurements", "r²SCAN": -3.01, "HSE06": -3.03, "PBEsol": -2.94}], "agreement": {"margin": 0.1, "all methods": {"on_each_member's_sign": {"agree": 3, "disagree": 0}, "on_each_pair's_order": {"agree": 3, "disagree": 0}}, "HSE06 against r²SCAN": {"on_each_member's_sign": {"agree": 3, "disagree": 0}, "on_each_pair's_order": {"agree": 3, "disagree": 0}, "mean_difference": -0.00333, "mean_absolute_difference_as_percent_of_the_mean_size": 0.4, "mean_absolute_difference_in_changes_between_members_as_percent_of_their_mean_size": 1.2}, "PBEsol against r²SCAN": {"on_each_member's_sign": {"agree": 3, "disagree": 0}, "on_each_pair's_order": {"agree": 3, "disagree": 0}, "mean_difference": 0.04, "mean_absolute_difference_as_percent_of_the_mean_size": 2.6, "mean_absolute_difference_in_changes_between_members_as_percent_of_their_mean_size": 4.5}}}, {"quantity": "shift from the substrate's own line, of a surface atom that the species has changed, in eV", "methods_and_checks": ["Plane-wave PAW DFT in VASP 6.6.1, as the difference of total energies with and without a core hole, corrected on a surface for the hole's periodic images. Each functional takes the same structure, which r²SCAN+rVV10 in our DFT code relaxed, mostly from a learned potential's proposal. Each element's binding energies are tied to one measured line, so the functionals' agreement on their size shows little, and it's their changes between members that test them. The runs have a frozen core, and on our test molecules r²SCAN's 2p shifts of Al, Si, P and S were on average 6 to 7% larger than all-electron PySCF's, by up to 0.6 eV, and some metals' were off by as large a share or more. A small shift whose initial- and final-state parts nearly cancel can be off by a larger one. A member with unlike atoms of an element gives the sort that its note names. Unless the quantity names an element, that atom can be of another element from one member to the next, as the one that binds comes first. Outside metals each face has its own zero, its vacuum level, so a change of binding energy between faces includes that of their potentials, and spectra wouldn't show it as it stands. Members can differ in their site and coverage, and their own records have the known errors."], "members": [{"member": "bare α-Al₂O₃(0001)", "note": "1s of surface O bonded to 2 Al, and to Ge of the species; its sort is unchecked against measurements", "r²SCAN": 1.97, "HSE06": 2.01, "PBEsol": 1.89}, {"member": "bare monoclinic ZrO₂(-111)", "note": "3d5/2 of surface Zr bonded to 6 O, and to Cl of the species; its sort is unchecked against measurements", "r²SCAN": 0.06, "HSE06": 0.06, "PBEsol": 0.04}, {"member": "bare monoclinic HfO₂(-111)", "note": "4f7/2 of surface Hf bonded to 6 O, and to Cl of the species; its sort is unchecked against measurements", "r²SCAN": 0.11, "HSE06": 0.12, "PBEsol": 0.1}], "agreement": {"margin": 0.1, "all methods": {"on_each_member's_sign": {"agree": 1, "disagree": 0, "too_close_to_tell": 2}, "on_each_pair's_order": {"agree": 2, "disagree": 0, "too_close_to_tell": 1}}, "HSE06 against r²SCAN": {"on_each_member's_sign": {"agree": 2, "disagree": 0, "too_close_to_tell": 1}, "on_each_pair's_order": {"agree": 2, "disagree": 0, "too_close_to_tell": 1}, "mean_difference": 0.0167, "mean_absolute_difference_as_percent_of_the_mean_size": 2.3, "mean_absolute_difference_in_changes_between_members_as_percent_of_their_mean_size": 2.1}, "PBEsol against r²SCAN": {"on_each_member's_sign": {"agree": 1, "disagree": 0, "too_close_to_tell": 2}, "on_each_pair's_order": {"agree": 2, "disagree": 0, "too_close_to_tell": 1}, "mean_difference": -0.0367, "mean_absolute_difference_as_percent_of_the_mean_size": 5.1, "mean_absolute_difference_in_changes_between_members_as_percent_of_their_mean_size": 3.7}}}]}